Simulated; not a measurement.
{"formula": "CsRb2CdF5", "space_group": "Immm", "property": "relaxed structure and formation energy", "method": {"name": "r²SCAN", "program": "dft", "known_error": "On oxides and halides in our tests, it missed measured formation enthalpies by 0.07 eV per atom and volumes by 1% on average. Its competing phases and elements may have used any of our builds. Put on one zero, their energies agreed within 0.13 meV per atom in nine of ten, but about one magnetic run in fifty ended in another state."}, "notes": ["A learned potential took the relaxation's first steps, and DFT finished it. No distortion of lower symmetry was looked for, except any that an order of spins or orbitals brings, so the crystal may be unstable against one.", "The hull is built from a list of measured and predicted phases of these elements, in the same method. Most of those were relaxed by a learned potential and then loosely by DFT, which in a few left the potential's cell as it was.", "A label such as F1 counts that element's sites, in the structure's order.", "The formation energy is relative to bcc Cs, bcc Rb, hcp Cd and F₂ molecules.", "Our list of phases has no other structure of this formula, so none was compared.", "The gap of a halide in r²SCAN is typically 25 to 35% too narrow, by our tests."], "values": {"formation_energy_eV_per_atom": -2.792, "energy_above_hull_meV_per_atom": 3, "cohesive_energy_eV_per_atom": 3.64, "band_gap_eV": 5.05, "gap_is_direct": false, "least_direct_gap_eV": 5.25, "density_g_per_cm3": 4.52, "volume_Å3_per_atom": 20.87, "magnetic_order": "none", "dimensions_of_bonding": 3, "is_polar": false, "nearest_neighbours_Å": {"Cd–F": 2.2, "Rb–F": 2.74, "Cs–F": 3.24}, "neighbours": {"Cs": "10 F (8 at 3.24 and 2 at 3.26 Å)", "Rb": "7 F (2 at 2.74, 1 at 2.80 and 4 at 2.92 Å)", "Cd": "6 F (2 at 2.20 and 4 at 2.24 Å) [CdF₆ octahedron, angles 86 to 94°]", "F1": "2 Cd at 2.20 Å (180° apart), 2 Rb at 2.80 Å and 2 Cs at 3.26 Å", "F2": "1 Cd at 2.24 Å, 3 Rb (1 at 2.74 and 2 at 2.92 Å) and 2 Cs at 3.24 Å"}, "shortest_distances_of_other_pairs_Å": {"Rb–Cd": 3.56, "Cs–Cd": 3.93}, "lowest_mixture_of_other_formulas": [{"formula": "Cs2CdF4", "space_group": "I4/mmm", "share_of_atoms": 0.389, "formation_energy_eV_per_atom": -2.783, "structure_is_by_analogy": true}, {"formula": "Rb2CdF4", "space_group": "I4/mmm", "share_of_atoms": 0.389, "formation_energy_eV_per_atom": -2.763, "structure_is_by_analogy": true}, {"formula": "RbF", "space_group": "Fm-3m", "share_of_atoms": 0.222, "formation_energy_eV_per_atom": -2.87, "structure_is_from": "the Materials Project"}], "energy_above_that_mixture_meV_per_atom": 3}, "structure": {"cell": {"a": 4.397, "b": 6.518, "c": 13.11}, "sites": [["Cs", "2a", 0, 0, 0], ["Rb", "4j", 0.5, 0, 0.2866], ["Cd", "2c", 0.5, 0.5, 0], ["F", "2d", 0.5, 0, 0.5], ["F", "8l", 0, 0.2343, 0.3752]], "relaxed_in": "r²SCAN", "before_relaxation": {"source": "a calculated one from the Alexandria database", "space_group": "Immm", "cell": {"a": 4.475, "b": 6.669, "c": 13.296}, "sites": [["Cs", "2a", 0, 0, 0], ["Rb", "4j", 0.5, 0, 0.2858], ["Cd", "2c", 0.5, 0.5, 0], ["F", "2d", 0.5, 0, 0.5], ["F", "8l", 0, 0.2338, 0.3747]]}}, "notes_on_the_results": {"notes": ["Through its 6 F, Cd shares corners with 2 Cd (Cd–F–Cd 180°). That count leaves out Cs and Rb.", "No moments survive from a start with parallel spins.", "The band gap is indirect, from the zone-boundary point k = (0.5, 0.5, 0.5) to Γ. The least direct gap lies at Γ. Here k is in the reciprocal axes of the conventional cell."]}, "run_times": {"relaxation_and_ground_state": ["The learned potential PET-MAD, first guess at the structure, which DFT may not use (9 atoms): 14 s on 4 vCPUs (AMD EPYC).", "r²SCAN single point, 2 runs (9 atoms): 11 s (48 k-points, spin-polarised) and 21 s (192 k-points) on 4 vCPUs (Intel Xeon).", "r²SCAN relaxation (9 atoms, 48 k-points, 4 steps): 20 s on 4 vCPUs (Intel Xeon).", "r²SCAN single point with band energies, 2 runs (9 atoms, 48 k-points): 10 s (bands at 22 k-points) and 24 s (bands at 78 k-points) on 4 vCPUs (Intel Xeon).", "Together these used 6.7 vCPU-minutes."]}}